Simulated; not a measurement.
{"formula": "Nb2PtGa", "space_group": "P2_1/m", "property": "relaxed structure and formation energy", "method": {"name": "r²SCAN", "program": "dft", "known_error": "On alloys and other crystals with few anions or none in our tests, it missed measured formation enthalpies by 0.05 eV per atom and volumes by 1.5% on average. Its competing phases and elements may have used any of our builds. Put on one zero, their energies agreed within 0.13 meV per atom in nine of ten, but about one magnetic run in fifty ended in another state."}, "notes": ["DFT took every step of the relaxation. No distortion of lower symmetry was looked for, except any that an order of spins or orbitals brings, so the crystal may be unstable against one.", "The values with spin–orbit coupling rest on a further run, with no atom moved. All the others leave it out.", "The hull is built from a list of measured and predicted phases of these elements, in the same method. Most of those were relaxed by a learned potential and then loosely by DFT, which in a few left the potential's cell as it was.", "In our tests the cohesive energies of 22 transition metals missed by 0.4 eV per atom on average, and a compound carries its elements' errors in proportion.", "The states at the Fermi level are averaged over about 0.1 eV.", "A label such as Nb1 counts that element's sites, in the structure's order.", "The formation energy is relative to bcc Nb, fcc Pt and α-Ga.", "Our list of phases has no other structure of this formula, so none was compared."], "caution": "Some of these results are doubtful; see the notes after them.", "structure": {"cell": {"a": 5.499, "b": 4.555, "c": 5.633, "beta": 112.64}, "sites": [["Nb", "2e", 0.1166, 0.25, 0.3352], ["Nb", "2e", 0.6239, 0.25, 0.3524], ["Pt", "2e", 0.1845, 0.25, 0.858], ["Ga", "2e", 0.673, 0.25, 0.8538]], "relaxed_in": "r²SCAN", "before_relaxation": {"source": "a calculated one from the Alexandria database", "space_group": "P2_1/m", "cell": {"a": 5.544, "b": 4.583, "c": 5.677, "beta": 112.68}, "sites": [["Nb", "2e", 0.1173, 0.25, 0.3369], ["Nb", "2e", 0.6242, 0.25, 0.3542], ["Pt", "2e", 0.1854, 0.25, 0.8591], ["Ga", "2e", 0.6742, 0.25, 0.8545]]}}, "values": {"formation_energy_eV_per_atom": -0.524, "energy_above_hull_meV_per_atom": 80, "cohesive_energy_eV_per_atom": 5.87, "band_gap_eV": 0.0, "states_at_fermi_level_per_eV_per_atom": 0.59, "unenhanced_sommerfeld_coefficient_mJ_per_K2_per_mol_of_atoms": 1.38, "density_g_per_cm3": 11.49, "volume_Å3_per_atom": 16.28, "magnetic_order": "none", "formation_energy_with_spin_orbit_eV_per_atom": -0.52, "band_gap_with_spin_orbit_eV": 0.0, "states_at_fermi_level_with_spin_orbit_per_eV_per_atom": 0.61, "dimensions_of_bonding": 3, "is_polar": false, "nearest_neighbours_Å": {"Pt–Ga": 2.7, "Nb–Ga": 2.73, "Nb–Nb": 2.75}, "neighbours": {"Nb1": "6 Nb (2 at 2.75, 2 at 2.90 and 2 at 3.48 Å), 4 Pt (2 at 2.78, 1 at 2.82 and 1 at 2.85 Å) and 3 Ga (1 at 2.87 and 2 at 2.93 Å) [1 more Ga at 3.32 Å]", "Nb2": "4 Ga (1 at 2.73, 2 at 2.78 and 1 at 2.92 Å), 6 Nb (2 at 2.75, 2 at 2.90 and 2 at 3.40 Å) and 4 Pt (1 at 2.90, 2 at 2.94 and 1 at 3.29 Å)", "Pt": "4 Ga (1 at 2.70, 2 at 2.73 and 1 at 2.80 Å) and 8 Nb at 2.78 to 3.29 Å [anticuboctahedron]", "Ga": "4 Pt (1 at 2.70, 2 at 2.73 and 1 at 2.80 Å) and 7 Nb at 2.73 to 2.93 Å"}, "shortest_distances_of_other_pairs_Å": {"Ga–Ga": 3.73, "Pt–Pt": 3.79}, "lowest_mixture_of_other_formulas": [{"formula": "Nb3Ga2", "space_group": "P4/mbm", "share_of_atoms": 0.417, "formation_energy_eV_per_atom": -0.449, "structure_is_from": "the Materials Project"}, {"formula": "NbPt", "space_group": "P4/mmm", "share_of_atoms": 0.333, "formation_energy_eV_per_atom": -0.71, "structure_is_by_analogy": true}, {"formula": "NbPtGa", "space_group": "F-43m", "share_of_atoms": 0.25, "formation_energy_eV_per_atom": -0.723, "structure_is_from": "Alexandria"}], "energy_above_that_mixture_meV_per_atom": 80, "lower_form_from_a_second_start": {"space_group": "P2_1/m", "cell": {"a": 5.441, "b": 4.577, "c": 5.232, "beta": 95.48}, "sites": [["Nb", "2e", 0.0509, 0.25, 0.3471], ["Nb", "2e", 0.552, 0.25, 0.3497], ["Pt", "2e", 0.2549, 0.25, 0.8642], ["Ga", "2e", 0.7545, 0.25, 0.8526]]}}, "notes_on_the_results": {"notes": ["Started from a learned potential's guess instead, DFT relaxes the crystal into another form, with space group P2_1/m and 16.21 Å³ per atom, which is 6 meV per atom lower, and which the energy above the hull doesn't count.", "Neighbours in that form: Nb1 has 6 Nb (4 at 2.72 to 2.88 and 2 at 3.43 Å), 4 Ga (2 at 2.77, 1 at 2.92 and 1 at 3.23 Å) and 4 Pt (1 at 2.82, 1 at 2.86 and 2 at 2.98 Å). Nb2 has 6 Nb (4 at 2.72 to 2.86 and 2 at 3.43 Å), 4 Ga (1 at 2.75, 1 at 2.92 and 2 at 2.97 Å) and 4 Pt (2 at 2.80, 1 at 2.88 and 1 at 3.27 Å). Pt has 4 Ga (2 at 2.72 and 2 at 2.73 Å) and 8 Nb at 2.80 to 3.27 Å. Ga has 4 Pt (2 at 2.72 and 2 at 2.73 Å) and 8 Nb at 2.75 to 3.23 Å [anticuboctahedron]. The shortest Pt–Pt distance is 3.69 Å and Ga–Ga 3.74 Å.", "The other values and the later notes are of the crystal, and not of that form.", "No lower state came from starting with parallel or opposed spins."]}, "run_times": {"relaxation_and_ground_state": ["The learned potential PET-MAD, first guess at the structure, which DFT may not use (8 atoms): 13 s on 4 vCPUs (AMD EPYC).", "r²SCAN single point, 16 runs (8 atoms): from 9 s (256 k-points, light settings) to 31 s (240 k-points, spin-polarised, light settings) on 4 vCPUs (Intel Xeon), summing to 4.9 min.", "r²SCAN single point, 8 runs: from 12 s (8 atoms, 672 k-points) to 48 s (16 atoms, 128 k-points, spin-polarised, light settings) on 16 vCPUs (Intel Xeon), summing to 2.6 min.", "r²SCAN relaxation, 3 runs (8 atoms): from 11 s (280 k-points, 8 steps) to 31 s (672 k-points, 7 steps) on 16 vCPUs (Intel Xeon), summing to 53 s.", "r²SCAN relaxation (8 atoms, 96 k-points, 5 steps): 13 s on 4 vCPUs (Intel Xeon).", "r²SCAN single point with band energies (8 atoms, 350 k-points, bands at 486 k-points): 8 s on 16 vCPUs (AMD EPYC).", "r²SCAN single point with density of states (8 atoms, 160 k-points, 1,280-point k-mesh for the density of states): 8 s on 16 vCPUs (Intel Xeon).", "r²SCAN+SOC single point with density of states (8 atoms, 160 k-points, 1,280-point k-mesh for the density of states): 29 s on 16 vCPUs (AMD EPYC).", "Together these used 90 vCPU-minutes."]}}